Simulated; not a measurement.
{"formula": "MgMn2Si4O12", "space_group": "C2", "property": "surface energy and band edges", "of": {"face": "(1 0 0)", "termination": "O (out of 3 O), with 2 Si at 1.62 Å, 3 O at 2.16 Å, 2 O (out of 3 O) at 2.33 Å and MgMn2 at 3.42 Å beneath it as cut"}, "method": {"name": "r²SCAN+U (U = 1.7 eV on Mn) on a slab", "program": "dft"}, "notes": ["The cut isn't flat, but goes round some atoms.", "The cut breaks 8.7 Mn–O (1.92 to 2.21 Å) and 4.4 Si–O (1.64 Å) bonds per nm², for the two new faces together.", "In the slab's middle, the orbitals that have a U started from the crystal's own filling. Near its faces they went on from a thinner slab's, which had started from that too. The free atoms were slightly shaken. The outer ions' other fillings weren't searched, and one may lie lower.", "The slab is bare and stoichiometric. A learned potential (PET-OMat) chose its cut and starting positions, from which r²SCAN+U relaxed it, with its middle held.", "The remaining notes are on the crystal's structure and ground state.", "In our tests on oxides, the gap in r²SCAN with a U missed measured ones by 0.5 eV on average, and was about as often too wide as too narrow.", "r²SCAN+U can choose the wrong magnetic order, or give one to a crystal that really has none."], "caution": "The crystal's structure or ground state is in some doubt; see the notes after the results.", "structure": {"cell": {"a": 9.511, "b": 8.487, "c": 5.39, "beta": 108.12}, "sites": [["Mg", "2a", 0, -0.0006, 0], ["Mn", "2a", 0, 0.3727, 0], ["Mn", "2b", 0, 0.1908, 0.5], ["Si", "4c", 0.1986, 0.6876, 0.9718], ["Si", "4c", 0.2007, 0.8644, 0.4788], ["O", "4c", 0.1197, 0.1887, 0.9275], ["O", "4c", 0.1215, 0.0347, 0.4082], ["O", "4c", 0.1213, 0.3521, 0.4207], ["O", "4c", 0.1379, 0.7788, 0.6935], ["O", "4c", 0.1392, 0.7923, 0.1771], ["O", "4c", 0.1436, 0.5108, 0.9632]], "relaxed_in": "r²SCAN+U (U = 1.7 eV on Mn)", "starting_structure": "a calculated one from the Materials Project", "slab": {"atoms": 95, "thickness_A": 22.6, "surface_cell": {"a": 5.39, "b": 8.49, "gamma": 90.0}}}, "values": {"surface_energy_J_per_m2": null, "ionisation_energy_eV": null, "electron_affinity_eV": null}, "ground_state": {"method": "r²SCAN+U", "program": "dft", "energy_above_hull_meV_per_atom": 59, "magnetic_order": "ferrimagnetic"}, "notes_on_the_results": {"notes": ["The slab, or the cell that it's set against, may not have kept the crystal's state of spins and orbitals, since the slab has under a quarter of that cell's gap. More than 3.5 Å below the face, neighbouring atoms move 0.5 Å against each other as the slab relaxes, so it may no longer be a piece of this crystal. So its figures are unreliable, and none is given as a value.", "The remaining notes are on the crystal's structure and ground state.", "Learned potentials relaxed some other structures of this formula and put them higher, and DFT didn't calculate them, so one may still be lower.", "In rougher runs, whose k-points may differ, another magnetic order lies only 2.3 meV per Mn above the one that is given, and has a gap in r²SCAN+U that is about 0.5 eV wider."], "on_the_method": {"known_error": "None applies, since it gives no value."}}, "run_times": {"this_property": ["The learned potential PET-OMat, first guess at the structure, which DFT may not use (19 atoms): 42 s on 4 vCPUs (AMD EPYC).", "The learned potential PET-OMat, screening and relaxations of candidate slabs, 7 runs: from 77 s (at most 96 atoms, 1 face) to 12 min (at most 96 atoms, 13 faces) on 16 vCPUs, summing to 29 min.", "r²SCAN+U single point, 28 runs (spin-polarised): from 8 s (19 atoms, 72 k-points) to 19 min (95 atoms, 66 k-points, cell with vacuum) on 16 vCPUs, summing to 2.4 h.", "r²SCAN+U single point (19 atoms, 4×4×4 k-mesh, spin-polarised): 34 s on 4 vCPUs (Intel Xeon).", "r²SCAN+U relaxation in a fixed cell, 13 runs (spin-polarised): from 21 s (19 atoms, 72 k-points, 6 steps) to 18 min (95 atoms, 28 k-points, cell with vacuum, 17 steps) on 16 vCPUs, summing to 47 min.", "r²SCAN+U single point with band energies, 2 runs (95 atoms, spin-polarised, cell with vacuum): 9.7 min (66 k-points, bands at 22 k-points) and 12 min (77 k-points, bands at 29 k-points) on 16 vCPUs (AMD EPYC).", "r²SCAN+U single point with band energies (19 atoms, 36 k-points, bands at 1 k-point, spin-polarised): 25 s on 4 vCPUs (Intel Xeon).", "HSE06 single point with band energies (19 atoms, 36 k-points, bands at 4 k-points, spin-polarised): 43 s on 16 vCPUs (AMD EPYC).", "Together these used 64 vCPU-hours.", "These runs were for 8 cuts of its faces together."]}}